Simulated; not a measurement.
{"formula": "YP", "space_group": "Fm-3m", "property": "Raman spectrum", "method": {"name": "harmonic modes at Γ, from force constants by perturbation theory in r²SCAN", "program": "The DFT code, with our own scripts for the modes and their symmetries", "known_error": "In our tests on 8 metals, half of 23 measured Raman lines were met within 2.1%, but three were 13 to 15% off."}, "notes": ["The k-points can move a metal's low modes far: in our tests a denser mesh raised one by half in one metal, and made a large imaginary one real in another."], "structure": {"cell": {"a": 5.683}, "sites": [["Y", "4a", 0, 0, 0], ["P", "4b", 0.5, 0.5, 0.5]], "relaxed_in": "r²SCAN", "starting_structure": "a measured one from the Crystallography Open Database"}, "values": {"lines_allowed_by_symmetry": 0, "strongest_line_cm-1": null, "strongest_line_percent_of_area": null, "strongest_line_efficiency_1e-9_per_cm_per_sr": 0, "total_efficiency_1e-9_per_cm_per_sr": 0, "lines": [], "optical_modes_by_where_symmetry_allows_them": {"infrared": "T1u"}}, "ground_state": {"method": "r²SCAN", "program": "dft", "energy_above_hull_meV_per_atom": 0, "magnetic_order": "none"}, "notes_on_the_results": {"notes": ["There is no first-order Raman line. Weaker scattering by pairs of phonons isn't calculated.", "A separate calculation of its harmonic spectrum, by frozen waves, found no imaginary mode at its own wavevectors."]}, "run_times": {"this_property": ["r²SCAN DFPT Γ-point phonons with their ground state (2 atoms, 16×16×16 k-mesh): 18 s on 16 vCPUs (AMD EPYC)."]}}